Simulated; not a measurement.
{"formula": "Cs3MgSn2Cl9", "space_group": "P-3m1", "property": "refractive index and optical absorption", "method": {"name": "r²SCAN+rVV10 by independent particles, moved to HSE06's gap, without excitons, local fields, phonons or spin–orbit coupling", "program": "dft", "known_error": "In our tests on 54 crystals with direct gaps over 1.2 eV, it missed the refractive index measured below the gap by 3% on average, while Abbe numbers were about a quarter too high, and absorption near the edge was often only half the measured."}, "notes": ["The onsets share the error of HSE06's gap. In our tests on 31 oxides and halides of Zn, Cd, Ga, In, Ge, Sn or Sb, HSE06's gap was nearly always narrower than the measured one, by 0.55 eV on average.", "The remaining notes are on the crystal's structure and ground state.", "The gap of a halide in r²SCAN+rVV10 is typically 25 to 35% too narrow, by our tests."], "caution": "Some of these results are doubtful; see the notes after them.", "values": {"refractive_index_at_long_wavelengths": 1.94, "electronic_permittivity": 3.75, "refractive_index_at_589_nm": 2.04, "refractive_index_at_589_nm_by_polarisation": {"across c": 2.03, "along c": 2.04}, "birefringence_at_long_wavelengths": 0.003, "birefringence_at_589_nm": 0.008, "abbe_number": 11, "onset_of_direct_absorption_at_1_per_μm_eV": 3.17, "onset_above_band_gap_eV": 0.04, "onset_of_direct_absorption_at_10_per_μm_eV": 3.54, "direct_absorption_at_589_nm_per_μm": 0, "efficiency_of_an_ideal_solar_cell_0.5_μm_thick_by_direct_absorption_percent": 2.9}, "structure": {"cell": {"a": 7.585, "c": 9.258}, "sites": [["Cs", "1a", 0, 0, 0], ["Cs", "2d", "1/3", "2/3", 0.3389], ["Mg", "1b", 0, 0, 0.5], ["Sn", "2d", "1/3", "2/3", 0.8212], ["Cl", "3e", 0.5, 0, 0], ["Cl", "6i", 0.1549, 0.8451, 0.6559]], "relaxed_in": "r²SCAN+rVV10", "starting_structure": "a calculated one from the Alexandria database"}, "ground_state": {"method": "r²SCAN+rVV10", "program": "dft", "energy_above_hull_meV_per_atom": 23, "magnetic_order": "none"}, "notes_on_the_results": {"notes": ["Every transition is moved up by 0.43 eV, which makes the least direct gap 3.14 eV, as in HSE06. That is also its band gap, to within 0.02 eV.", "The transition across r²SCAN+rVV10's least direct gap, at Γ, is allowed: its Kane energy 2|p|²/m is 2.24 eV, as a mean over polarisations (0.00 across c and 6.7 along c).", "Some polarisation reaches 1 per μm at 3.14 eV, and at 3.44 eV all of them do, a spread of 0.30 eV. By axis, it is first reached at 3.44 eV across c and 3.14 eV along c.", "Up to 10 eV, the mean ε₂, smoothed by 0.1 eV, has peaks of 4.7 at 4.0 eV, 2.2 at 5.2 eV, 2.9 at 6.7 eV and 3.8 at 9.1 eV.", "Sunlight (AM1.5G) offers 1.2 mA/cm² above the band gap of 3.13 eV, of which a film 500 nm thick on a mirror, with no reflection at its front, absorbs 1.1. With only the radiative loss of a perfect absorber with that gap, a film's efficiency would be 2.9%.", "Spin–orbit coupling, which is left out, narrows the least direct gap by 0.09 eV, and may move the onsets by as much."]}, "run_times": {"this_property": ["HSE06 single point with band energies (15 atoms, 18 k-points, bands at 3 k-points): 25 s on 16 vCPUs (Intel Xeon).", "r²SCAN+rVV10 single point with independent-particle optics (15 atoms, 36 k-points, 145 bands, k·p interpolation between the k-points): 75 s on 4 vCPUs (Intel Xeon).", "r²SCAN+rVV10 single point with independent-particle optics (15 atoms, 36 k-points, 1 k-point for the optics, 34 empty bands): 42 s on 4 vCPUs (Intel Xeon).", "Together these used 14 vCPU-minutes."]}}